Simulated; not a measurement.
{"formula": "Ca4SnS5", "space_group": "I4", "property": "Bader charges", "method": {"name": "r²SCAN, with Bader's analysis of the density", "program": "our DFT code", "known_error": "In our tests on over 100 crystals, our DFT code's and VASP's mean charges of an element differed by 0.01 e in the median, and by about 0.3 e at most, in perchlorates, where our DFT code's match a calculation with all the electrons."}, "notes": ["Sites are numbered by element in the order of the structure's list, and are given only where an element's atoms differ by 0.05 e or more.", "A Bader charge is not an oxidation state: in a salt it's usually smaller, and in an alloy it also counts how the atoms share the space.", "Our own script averages the atoms' charges, and gives any maximum of the density on a bond between two like atoms of a non-metal or metalloid to those atoms.", "The values leave out spin–orbit coupling.", "The remaining notes are on the crystal's structure and ground state.", "The gap in r²SCAN is typically 20 to 30% too narrow, by our tests."], "values": {"mean_charges_e": {"Ca": 1.52, "Sn": 1.05, "S": -1.43}, "charges_of_unlike_sites_e": {"S1": -1.35, "S2": -1.45}, "mean_basin_volumes_Å3": {"Ca": 13.4, "Sn": 22.2, "S": 32.0}}, "structure": {"cell": {"a": 9.07, "c": 5.732}, "sites": [["Ca", "8c", 0.1027, 0.3002, 0], ["Sn", "2a", 0, 0, 0.4941], ["S", "2a", 0, 0, 0.0238], ["S", "8c", 0.1028, 0.3054, 0.4988]], "relaxed_in": "r²SCAN", "starting_structure": "a calculated one from the Alexandria database"}, "ground_state": {"method": "r²SCAN", "program": "our DFT code", "energy_above_hull_meV_per_atom": 32, "magnetic_order": "none"}, "run_times": {"this_property": ["Our DFT code, r²SCAN single point with Bader charges (10 atoms, 160 k-points): 16 s on 4 vCPUs (AMD EPYC)."]}}